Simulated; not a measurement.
{"formula": "Ce2UPu3P6", "space_group": "C2/m", "property": "band gap", "method": {"name": "HSE06, without phonons or spin–orbit coupling", "program": "dft", "known_error": "In our tests HSE06 closed several narrow gaps, of up to 0.3 eV, and an optical one of 0.75 eV. A zero can also be false where the real crystal has a lower symmetry."}, "notes": ["The run keeps the crystal's symmetry, so it could miss a gap that needs orbitals or charges to order.", "The remaining notes are on the crystal's structure and ground state.", "r²SCAN leaves the 4f electron of trivalent Ce at the Fermi level, which can make an insulator a metal. A partly filled 4f shell has several states in r²SCAN, and a calculation can end in one that is up to 0.1 eV per atom above the lowest.", "A partly filled 5f shell has several states in r²SCAN, and a calculation can end in one that is up to 0.1 eV per atom above the lowest, with another gap and another ranking of the magnetic orders. In our tests, r²SCAN's volumes for metals with moments on uranium, plutonium or americium ran from 6% too small to 15% too large.", "The ground state's moments on uranium and plutonium are the spins alone, without the orbital moments that spin–orbit coupling brings. The real moments on uranium and plutonium, and their order, may be quite different, and in many such metals they vanish.", "r²SCAN can give a metal moments that are too large, or that the real one lacks, and can choose the wrong order."], "caution": "The crystal's structure or ground state is in some doubt; see the notes after the results.", "values": {"band_gap_eV": 0.0}, "structure": {"cell": {"a": 17.774, "b": 4.098, "c": 8.146, "beta": 102.91}, "sites": [["Ce", "4i", 0.3328, 0, 0.6651], ["U", "2a", 0, 0, 0], ["Pu", "2c", 0, 0, 0.5], ["Pu", "4i", 0.3334, 0, 0.1652], ["P", "4i", 0.1652, 0, 0.0789], ["P", "4i", 0.1651, 0, 0.5882], ["P", "4i", 0.4988, 0, 0.2463]], "relaxed_in": "r²SCAN", "starting_structure": "a calculated one from the Alexandria database"}, "ground_state": {"method": "r²SCAN", "program": "dft", "energy_above_hull_meV_per_atom": 0, "band_gap_eV": 0.0, "band_gap_with_spin_orbit_eV": 0.0, "magnetic_order": "ferromagnetic", "kind_of_order_is_decided_in_this_method": false}, "notes_on_the_results": {"notes": ["Neither spin has a gap at the Fermi level in HSE06.", "The remaining notes are on the crystal's structure and ground state.", "The magnetic order is undecided, since the lowest states are too close to rank with confidence.", "DFT can miss strong correlation in the 5f bands of uranium and plutonium, so the real states at the Fermi level may be quite different."]}, "run_times": {"this_property": ["HSE06 single point with band energies (12 atoms, 64 k-points, bands at 11 k-points, spin-polarised): 74 min on 16 vCPUs (Intel Xeon).", "PBEsol+U single point, 3 runs (12 atoms, 10 k-points, spin-polarised): 59 s to 10 min each on 4 vCPUs (Intel Xeon), summing to 16 min.", "PBEsol+U search for the lowest filling of the orbitals (12 atoms, 10 k-points, spin-polarised, light settings): 3.0 min on 4 vCPUs (Intel Xeon).", "HSE06 single point with band energies, with its SCF unconverged, 6 runs (12 atoms, 64 k-points, bands at 11 k-points, spin-polarised): 2.8 to 8.6 min each on 32 vCPUs (Intel Xeon), summing to 30 min.", "Together these used 37 vCPU-hours."]}}